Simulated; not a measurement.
{"property": "core-level binding energies and their shifts (XPS)", "surface": "bare W(110)", "species": "What this step leaves on the surface.", "step": "Dissociative adsorption, on bare W(110): EtSH dissociates at a bond to H", "equation": "EtSH → SEt* + H*", "notation": "A star marks what is bound to the surface.", "molecules": ["EtSH, ethanethiol"], "structure_from": "r²SCAN+rVV10 in our DFT code relaxed it, after a search with a learned potential. In that functional the step's energy is -3.70 eV, where a negative one is downhill. That doesn't show that the step occurs, and the product may have lower forms.", "series": ["Core levels after a step on several surfaces: EtSH dissociates at a bond to H, changing the surface", "Core levels after a step on bare W(110): HY dissociates at a bond to H, changing the molecule HY"], "slab": "The slab was cut from the bulk crystal, with 4 atomic layers. The lowest 2 are held at the bulk's places. Here its cell has 64 W, 2 C, S and 6 H in all, on 1.13 nm², which makes 0.88 of the added species per nm².", "definition": "A binding energy is the energy that takes one electron out of that atom's core shell, with the other electrons relaxed and the nuclei held, as in the main line of an X-ray photoelectron spectrum (XPS). It counts from the Fermi level. For a shift from a gas, the clean face's work function is added. A shift is this line less the other, so that a positive one is a higher binding energy. Its initial-state part is the change in the depth of the shell's Kohn–Sham level without a hole, and its final-state part is the rest, which is negative where the hole is better screened. Satellites, multiplets and vibrations are left out.", "method": "Plane-wave PAW DFT in VASP 6.6.1, in r²SCAN, RPBE and PBEsol, all on that one structure, with a cutoff of 450 eV, real-space projectors, Gaussian smearing of 0.15 eV, a Γ-centred 3×3 mesh, and the Coulomb kernel cut off across the vacuum. The PAW files are W_sv_GW, C, S_GW and H. Each energy is the difference of two self-consistent total energies, with and without the hole (ΔSCF). The hole is spherical and has no spin, and the rest of the core is frozen. The runs have no spin. The electron goes to the Fermi level. Our own classical correction, for a charge and its mirror image with the calculated dipole, takes out the repulsion of the hole's periodic images. Charges are Bader's, from critic2, and count the hole's own. They're only a rough guide to a shift, since a hole makes its atom's basin swell, and the border between two atoms of one element moves easily. So a species' gain of Bader electrons overstates what the hole draws from the slab, most of all where its atom is bonded to the surface. A bond here is a distance within about 0.4 Å of the sum of two covalent radii.", "scale": "The calculation gives only differences, so each functional is made to match one measured line of each element, which no shift depends on: S 2p3/2 at 170.2 eV in H2S gas (as given by Jolly, 1980); C 1s at 290.84 eV in CH4 gas (as given by Wang and Chong, 2025); W 4f7/2 at 31.4 eV from the Fermi level in tungsten (as given by the X-Ray Data Booklet).", "known_errors": "Our lab check was on faces of metals, clean and with atoms or small molecules. r²SCAN missed 19 measured shifts of the substrate's own top atoms by 0.07 eV on average, or 20% of their mean size (RPBE by 0.06 eV and PBEsol by 0.06 eV), and by 0.1 at most, and had the right sign in 15 of the 15 of 0.2 eV or more. It missed 34 binding energies by 0.20 eV on average, or 0.05% (RPBE by 0.26 eV and PBEsol by 0.27 eV), and by 0.7 at most. In a change of those from one species or surface to another it missed by 0.29 eV, or 23% of the changes' mean size. That met our own marks. It had no case like this one, with such a species on this sort of substrate, so these values' errors may be larger. On the molecules by which we chose the PAW files, r²SCAN's shifts differed on average from those of all-electron PySCF, whose whole core relaxes, by 0.29 eV for S (6%; 6 molecules; 0.05 eV in the final-state part alone), 0.05 eV for C (1%; 10 molecules; 0.03 eV in the final-state part alone) and 0.07 eV for W (1%; 4 molecules; 0.03 eV in the final-state part alone). In tests on Al, Cu or Ru, a line moved by 0.02 eV on average and 0.07 at most with the holes twice as far apart, at the same coverage (6 holes, in PBEsol); by 0.01 eV on average and 0.02 at most with a finer k-mesh (6 holes, in PBEsol); by 0.04 eV on average and 0.14 at most with a cutoff of 600 eV and exact projectors (6 holes, in r²SCAN). At the top of a tall species the holes' distance moved one by 0.11 eV. No thicker slab of a metal was tested. No shift of a surface species from a free molecule was checked against measurements, and such a one also has the error of the face's vacuum level. The lines are for this coverage, and include the field of the species in the other cells. In three PBEsol tests outside metals, a quarter of the coverage moved a line by 0.14 to 0.37 eV, or 14 to 27% of the species' change to the vacuum level. A line also depends on its structure: bonds 0.02 Å shorter moved one molecule's Hf 4f by 0.22 eV.", "substrate": {"about": "Its own lines are of a hole in a supercell of 64 atoms of the bulk crystal, at the slab's calculated lattice. The scales' crystals have lattices of their own, so even a pure metal's line can differ a little from the one that sets its scale.", "binding_energy_eV": {"W 4f7/2": {"r²SCAN": 31.39, "RPBE": 31.39, "PBEsol": 31.39}}, "clean_face's_work_function_eV": {"r²SCAN": 4.92, "RPBE": 4.68, "PBEsol": 4.92}, "work_function_with_the_species_in_r²SCAN_eV": 4.06}, "lines": [{"line": "S 2p3/2", "atom": "S1", "which_is": "S in C2H5S, bonded to C, and to 3 W of the surface", "atoms_like_it_with_itself": 1, "bond_lengths_ang": {"C": [1.85], "surface W": [2.42, 2.42, 2.43]}, "height_over_the_clean_face's_outermost_heavy_atom_ang": 1.8, "binding_energy_eV": {"r²SCAN": 162.88, "RPBE": 162.92, "PBEsol": 162.98}, "shifts": [{"from": "free EtSH's S bonded to H and C", "eV": {"r²SCAN": -1.37, "RPBE": -1.55, "PBEsol": -1.32}, "initial-state_part_in_r²SCAN_eV": 2.3, "final-state_part_in_r²SCAN_eV": -3.67}], "in_r²SCAN": {"bader_charge_without_and_with_the_hole_e": [-0.71, -0.61], "species'_gain_of_bader_electrons_with_the_hole": 0.77, "correction_for_the_hole's_images_already_included_eV": 0.0}}, {"line": "C 1s", "atom": "C2", "which_is": "C in C2H5S, bonded to 2 H, C and S", "atoms_like_it_with_itself": 1, "bond_lengths_ang": {"H": [1.09, 1.09], "C": [1.51], "S": [1.85]}, "height_over_the_clean_face's_outermost_heavy_atom_ang": 3.6, "binding_energy_eV": {"r²SCAN": 284.93, "RPBE": 284.91, "PBEsol": 284.95}, "shifts": [{"from": "free EtSH's C bonded to 2 H, C and S", "eV": {"r²SCAN": -1.7, "RPBE": -1.87, "PBEsol": -1.71}, "initial-state_part_in_r²SCAN_eV": 1.32, "final-state_part_in_r²SCAN_eV": -3.02}], "in_r²SCAN": {"bader_charge_without_and_with_the_hole_e": [-0.1, -1.05], "species'_gain_of_bader_electrons_with_the_hole": 0.74, "correction_for_the_hole's_images_already_included_eV": -0.04}}, {"line": "C 1s", "atom": "C3", "which_is": "C in C2H5S, bonded to 3 H and C", "atoms_like_it_with_itself": 1, "bond_lengths_ang": {"H": [1.09, 1.09, 1.09], "C": [1.51]}, "height_over_the_clean_face's_outermost_heavy_atom_ang": 3.9, "binding_energy_eV": {"r²SCAN": 285.06, "RPBE": 285.09, "PBEsol": 285.02}, "shifts": [{"from": "free EtSH's C bonded to 3 H and C", "eV": {"r²SCAN": -0.93, "RPBE": -1.08, "PBEsol": -0.98}, "initial-state_part_in_r²SCAN_eV": 1.07, "final-state_part_in_r²SCAN_eV": -2.0}], "in_r²SCAN": {"bader_charge_without_and_with_the_hole_e": [0.03, -1.11], "species'_gain_of_bader_electrons_with_the_hole": 0.48, "correction_for_the_hole's_images_already_included_eV": -0.13}}, {"line": "W 4f7/2", "atom": "W4", "which_is": "surface W bonded to H and 10 W, and to S of the species", "atoms_like_it_with_itself": 1, "bond_lengths_ang": {"H": [2.0], "W": "2.74 to 3.22", "species S": [2.42]}, "height_over_the_clean_face's_outermost_heavy_atom_ang": 0.1, "binding_energy_eV": {"r²SCAN": 31.3, "RPBE": 31.3, "PBEsol": 31.3}, "shifts": [{"from": "the substrate's own line", "eV": {"r²SCAN": -0.09, "RPBE": -0.09, "PBEsol": -0.09}, "initial-state_part_in_r²SCAN_eV": 0.08, "final-state_part_in_r²SCAN_eV": -0.17}], "in_r²SCAN": {"bader_charge_without_and_with_the_hole_e": [0.29, -0.27], "correction_for_the_hole's_images_already_included_eV": 0.0}}, {"line": "W 4f7/2", "atom": "W5", "which_is": "surface W bonded to H and 10 W", "atoms_like_it_with_itself": 2, "bond_lengths_ang": {"H": [1.92], "W": "2.68 to 3.16"}, "height_over_the_clean_face's_outermost_heavy_atom_ang": 0.0, "binding_energy_eV": {"r²SCAN": 31.18, "RPBE": 31.19, "PBEsol": 31.2}, "shifts": [{"from": "the substrate's own line", "eV": {"r²SCAN": -0.21, "RPBE": -0.2, "PBEsol": -0.2}, "initial-state_part_in_r²SCAN_eV": -0.08, "final-state_part_in_r²SCAN_eV": -0.13}], "in_r²SCAN": {"bader_charge_without_and_with_the_hole_e": [0.11, -0.48], "range_of_the_like_atoms'_initial-state_shifts_from_this_one_eV": [0.0, 0.08], "correction_for_the_hole's_images_already_included_eV": 0.0}}, {"line": "W 4f7/2", "atom": "W6", "which_is": "surface W bonded to 10 W, and to S of the species", "atoms_like_it_with_itself": 2, "bond_lengths_ang": {"W": "2.69 to 3.18", "species S": [2.43]}, "height_over_the_clean_face's_outermost_heavy_atom_ang": 0.1, "binding_energy_eV": {"r²SCAN": 31.17, "RPBE": 31.18, "PBEsol": 31.19}, "shifts": [{"from": "the substrate's own line", "eV": {"r²SCAN": -0.22, "RPBE": -0.21, "PBEsol": -0.2}, "initial-state_part_in_r²SCAN_eV": -0.08, "final-state_part_in_r²SCAN_eV": -0.14}], "in_r²SCAN": {"bader_charge_without_and_with_the_hole_e": [0.18, -0.41], "correction_for_the_hole's_images_already_included_eV": 0.0}}], "agreement_of_the_functionals": {"shifts_whose_sign_they_agree_on": 5, "shifts_whose_sign_they_disagree_on": 0, "other_shifts_within_0.1_eV_of_zero_in_one_or_more": 1, "their_mean_span": "0.10 eV, or 13% of the shifts' mean size"}, "clean_face's_top_atoms'_binding_energies_in_r²SCAN_eV": ["W bonded to 10 W, 0.0 Å deep: 31.16", "W bonded to 14 W, 2.2 Å deep: 31.40"], "structure": {"about": "In Å, with z along the outward normal. The atoms with lines are numbered, and the rest of the species and the slab's nearest atoms follow.", "cell_ang": [[10.951, 0.0, 0.0], [-3.65, 10.325, 0.0], [0.0, 0.0, 22.0]], "atoms": ["S1 0.00 0.00 0.00", "C2 -0.32 0.12 1.82", "C3 -1.68 -0.44 2.15", "W4 1.40 1.01 -1.69", "W5 -6.81 0.97 -1.75", "W6 -1.40 1.02 -1.70", "H -1.84 -0.40 3.23", "H -2.47 0.14 1.66", "H -1.77 -1.48 1.83", "H -0.21 1.18 2.04", "H 0.50 -0.44 2.28", "H -8.08 1.88 -0.64", "W -0.44 -1.63 -1.73", "W -7.75 -0.30 -3.91", "W -5.91 2.27 -3.92", "W -2.26 3.57 -1.75", "W -4.09 0.98 -1.75", "W -5.92 -1.59 -1.75", "W -0.43 2.27 -3.91", "W -2.26 -0.31 -3.91", "W 2.31 2.29 -3.94", "W 0.47 -0.30 -3.91", "W 0.45 3.59 -1.77", "W -7.75 3.58 -1.75", "W 2.35 -1.63 -1.74", "W -3.17 2.27 -3.92", "W -5.00 -0.30 -3.93", "W -5.00 3.56 -1.76", "W -3.19 -1.60 -1.77"]}, "run_times": ["the ground state of a slab in VASP, in PBEsol and then RPBE and then r²SCAN (73 atoms): 4,286 s on 16 vCPUs (AMD EPYC).", "a core hole of a slab in VASP, in PBEsol and then RPBE and then r²SCAN, 6 runs (73 atoms): 3,882 to 9,991 s each on 16 vCPUs (AMD EPYC, Intel Xeon)."]}